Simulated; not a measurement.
{"formula": "Co4BP3", "space_group": "Pm", "property": "orbital make-up of the electronic states", "method": {"name": "r²SCAN, with Löwdin's projections of the states", "program": "our DFT code", "known_error": "In our tests on 61 crystals, our DFT code and VASP agreed within 0.05 eV on a centre and 1 point on a share nine times in ten, but another choice of orbitals often changes a share by 10 to 60% of itself, and typically moves a centre by 0.1 eV, or by 0.3 for an early metal's d and 0.7 for a metal's p."}, "notes": ["Our DFT code projects the states on free atoms' orbitals, made orthogonal by Löwdin's method, and our own script averages over energy, so counts and shares are approximate.", "A shell's centre is the mean energy of the middle 80% of its filled states, over all its element's atoms, and its marks are the means around their 10% and 90% points. Its count includes its share of the bonds, so a formally empty shell has one too.", "Energies are from the Fermi level, and states are counted down to −12 eV, or −17 for B 2p and P 3p. A shell may have gaps between its marks, so its centre is a mean and needn't be a level. Weight in a distant band can pull a mark far out, and the centre too.", "Densities of states are of both spins, and are converged to about 5%, except beside narrow peaks and in dips. Those at the Fermi level are averaged over about 0.1 eV, so beside a steep edge they take in its tail.", "The rest of the states lies in shells that aren't named, such as most elements' outer s, or in no orbital, as between the atoms. Most metals' empty p shells aren't projected on, so their neighbours' counts and shares take in part of that weight.", "The remaining notes are on the crystal's structure and ground state.", "r²SCAN puts the magnetic metals Cr, Fe and Co too low in energy beside many of their compounds, so one that has been made can seem unstable, most of all where that element is among its competing phases."], "values": {"filled_shells": {"Co 3d": {"electrons_per_atom": 7.9, "centre_eV": -2.54, "lower_mark_eV": -5.2, "upper_mark_eV": -1.0}, "B 2p": {"electrons_per_atom": 2.5, "centre_eV": -3.97, "lower_mark_eV": -9.0, "upper_mark_eV": -1.6}, "P 3p": {"electrons_per_atom": 3.5, "centre_eV": -5.54, "lower_mark_eV": -9.2, "upper_mark_eV": -2.5}}, "states_at_the_fermi_level_per_eV_per_atom": 0.18, "mean_states_per_eV_per_atom_in_ranges_from_the_fermi_level": {"−1.5 to 0 eV": 0.84, "−0.3 to 0 eV": 0.2, "0 to 0.3 eV": 0.24, "0 to 1.5 eV": 0.4}, "shares_at_the_fermi_level_percent": {"Co 3d": 68, "P 3p": 17, "B 2p": 6, "the rest": 9}, "states_at_the_fermi_level_per_eV_per_atom_of_its_element": {"Co 3d": 0.25, "B 2p": 0.079, "P 3p": 0.083}}, "structure": {"cell": {"a": 4.873, "b": 3.117, "c": 5.492, "beta": 90.39}, "sites": [["Co", "1a", 0, 0, 0], ["Co", "1a", 0.4953, 0, 0.8911], ["Co", "1b", -0.0019, 0.5, 0.3919], ["Co", "1b", 0.4908, 0.5, 0.4853], ["B", "1a", 0.3042, 0, 0.264], ["P", "1a", 0.8027, 0, 0.61], ["P", "1b", 0.1823, 0.5, 0.77], ["P", "1b", 0.6631, 0.5, 0.1251]], "relaxed_in": "r²SCAN", "starting_structure": "a calculated one from the Open Quantum Materials Database"}, "ground_state": {"method": "r²SCAN", "program": "our DFT code", "energy_above_hull_meV_per_atom": 75, "magnetic_order": "none"}, "notes_on_the_results": {"notes": ["Within 1.5 eV of the Fermi level the density of states, per eV and atom and averaged over about 0.1 eV, is highest (1.62) at −1.30 eV. It stays above half of that from −1.78 to −0.78 eV, which reaches beyond those 1.5 eV. Within 1.5 eV of the Fermi level it is lowest (0.18) at the Fermi level."]}, "run_times": {"this_property": ["Our DFT code, r²SCAN single point with density of states (8 atoms, 539 k-points, 3,528-point k-mesh for the density of states): 44 s on 16 vCPUs (AMD EPYC)."]}}